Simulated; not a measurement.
{"property": "binding energies and charge levels of a defect pair", "host": "wurtzite GaN", "formula": "GaN", "space_group": "P6_3mc", "defect": "Ca on a site of Ga next to In on a site of Ga", "symbol": "Ca_Ga–In_Ga", "method": "The defects' values and the gaps are calculated by DFT, and not measured. The main ones are the hybrid HSE06's, with r²SCAN's beside them where those were obtained. The program is the DFT code, a plane-wave PAW code, at 420 eV, with one mean-value k-point in each supercell. In every functional the cell is held at r²SCAN's lattice, and the host's sites and the distances between them are r²SCAN's. At each charge r²SCAN relaxed many starts in the small cell (sites, bonds made or broken, spins and random moves), and the best of those in the main cell. HSE06 then relaxed the best few at the charges that might be stable, with further starts where a carrier might settle on one atom. Charged cells have Kumagai and Oba's correction (Phys. Rev. B 89, 195205), by our own code, with the static permittivity. Band edges are the perfect crystal's in the same functional, a hybrid's from a coarse mesh plus r²SCAN's change to a fine one, and they aren't shifted to the measured gap. As a check of the size, r²SCAN's lowest structures were relaxed again in the large cell. There is no spin–orbit coupling, dispersion term or vibrational energy. Each run's spin is collinear and fixed. Open shells with no net spin were tried only on dangling bonds in a covalent crystal, or where some moments had turned over by themselves. Holes on separate anions were mostly tried only with parallel spins, so their net spin is undecided.", "known_error": "Against 60 measured levels of pairs, most of them in Si and none a deep one in an oxide, this method's HSE06 missed by 0.09 eV on average and by at most 0.42, so close levels or spins may be in the wrong order, and 14 of the 60 came out metastable or at or beyond a band's edge. Against 18 measured binding energies HSE06 missed by 0.21 eV on average and by at most 0.74, nearly always binding too strongly. Other functionals' values weren't checked against measurements. Levels in wide-gap oxides and nitrides are probably less sure, since they move with the share of exact exchange. The large cell moved about 95% of r²SCAN's levels and bindings by 0.09 eV or less, though it tends to move a layered host's further. Searching 61 defects again, with three times the random moves, found a lower state in HSE06 for 5 of them, by 0.2 to 0.5 eV, and at 7 of 183 stable charges.", "definitions": "The two parts are nearest neighbours of their kinds of site, and an interstitial lies beside its partner or on an atom beside it. A binding energy is the separate parts' energy less the pair's, so it's positive where they attract. At a fixed charge the parts share it in the cheapest way that their counted states allow, which may leave a hole (h⁺) or an electron (e⁻) to the crystal. At a given Fermi level each has its own stable charge, and electrons come and go at that level. A neutral defect is the lowest of its neutral state and its charged ones with their carriers given to the crystal, at the band's edge or self-trapped. Each charge has the lowest sites, shape and spin that were found for it, so a level may join states on unlike sites. Levels are thermodynamic. Stable charges, structures and unlabelled values are HSE06's. A level at or just beyond an edge is of a localised state, and may lie inside the real gap, above all where HSE06's is too narrow. Another functional's values are for the same charges, from its own valence band, and may lie outside its own gap. They're left out where no such state was obtained in it, or its lowest isn't counted. A state isn't counted if a carrier has over 30% of its weight spread on the far half of the atoms, so shallow, hydrogen-like levels are missing, and such a donor or acceptor shows as charged across the gap. Nor is one in which the host breaks down at an extreme charge, by joining its anions with more holes than the parts bring or by further atoms leaving their sites, though most that have a milder charge's shape do count, as do most pairs with v_O at +2. Such states weren't searched in full. A state's energy is its cell's less the perfect cell's, with its electrons exchanged at the valence band's top and no reservoir for its atoms. Its nearest atoms are in Å from its middle. An atom's moment is the spin in its share of the cell, which can be a neighbour's dangling bond's. A small v is a vacancy.", "notes_with_values_in_HSE06_unless_they_name_another_method": [], "band_gap_eV": {"HSE06": 3.2, "r2SCAN": 2.35}, "binding_energies": {"at_fixed_charge": [{"reaction": "Ca_Ga(+1) + In_Ga(0) → Ca_Ga–In_Ga(+1)", "binding_eV": {"HSE06": 0.02}}, {"reaction": "Ca_Ga(0) + In_Ga(0) → Ca_Ga–In_Ga(0)", "binding_eV": {"HSE06": -0.02, "r2SCAN": -0.03, "r2SCAN_in_the_large_cell": -0.02}}, {"reaction": "Ca_Ga(-1) + In_Ga(0) → Ca_Ga–In_Ga(-1)", "binding_eV": {"HSE06": -0.05, "r2SCAN": -0.05, "r2SCAN_in_the_large_cell": -0.04}}], "by_fermi_level_in_HSE06": [{"fermi_level": "the valence band's top", "reaction": "Ca_Ga(+1) + In_Ga(0) → Ca_Ga–In_Ga(+1)", "binding_eV": {"HSE06": 0.02}}, {"fermi_level": "mid-gap", "reaction": "Ca_Ga(-1) + In_Ga(0) → Ca_Ga–In_Ga(-1)", "binding_eV": {"HSE06": -0.05}}, {"fermi_level": "the conduction band's bottom", "reaction": "Ca_Ga(-1) + In_Ga(0) → Ca_Ga–In_Ga(-1)", "binding_eV": {"HSE06": -0.05}}], "between_neutral_defects_in_HSE06": {"binding_eV": {"HSE06": -0.02}, "with_their_carriers_in_the_crystal": []}, "further_apart_in_r2SCAN": {"charge": -1, "about": "Some pairings beyond nearest neighbours, on the nearest pair's kinds of site, each relaxed once at its spin, with no search. A negative energy means that it's bound more strongly.", "pairings": [{"sites_apart_Å": 4.5, "energy_above_the_nearest_pair_eV": {"r2SCAN": -0.07}}, {"sites_apart_Å": 4.5, "energy_above_the_nearest_pair_eV": {"r2SCAN": -0.06}}]}}, "stable_charges_in_HSE06": [1, 0, -1], "charge_transition_levels": [{"transition": "(+1/0)", "above_valence_band_eV": {"HSE06": 0.07, "r2SCAN": -0.15, "r2SCAN_in_the_large_cell": -0.1}, "below_conduction_band_in_HSE06_eV": 3.12}, {"transition": "(0/-1)", "above_valence_band_eV": {"HSE06": 0.52, "r2SCAN": 0.18, "r2SCAN_in_the_large_cell": 0.17}, "below_conduction_band_in_HSE06_eV": 2.68}], "parts_alone": {"Ca_Ga": {"stable_charges_in_HSE06": [1, 0, -1], "charge_transition_levels": [{"transition": "(+1/0)", "above_valence_band_eV": {"HSE06": 0.03}, "below_conduction_band_in_HSE06_eV": 3.17}, {"transition": "(0/-1)", "above_valence_band_eV": {"HSE06": 0.49, "r2SCAN": 0.16, "r2SCAN_in_the_large_cell": 0.16}, "below_conduction_band_in_HSE06_eV": 2.71}]}, "In_Ga": {"stable_charges_in_HSE06": [0], "charge_transition_levels": []}}, "states": [{"method": "HSE06", "charge": 1, "stable_for_fermi_levels_eV": [0.0, 0.07], "net_spin_μB": 2, "structure": "One Ca lies on a 4-fold site of Ga, with 5 N at 2.19 to 2.90 Å. One In lies on a 4-fold site of Ga, with 4 N at 2.08 to 2.12 Å. Those two atoms are 3.38 Å apart. Its largest moments, in μB, are 0.76 on N and 0.75 on N.", "energy_eV": {"HSE06": 151.756}, "of_which_Kumagai_Oba_correction_eV": 0.231, "nearest_atoms": ["Ca -0.82 0.47 -1.40", "In 0.82 -0.47 1.40", "N -0.91 0.53 0.82", "N 2.56 0.51 0.74", "N 0.84 -2.47 0.73", "N 0.84 -0.48 3.52", "N 1.04 -0.59 -1.85", "N -2.69 -0.67 -1.93", "N -0.75 2.66 -1.92"]}, {"method": "HSE06", "charge": 0, "stable_for_fermi_levels_eV": [0.07, 0.52], "net_spin_μB": 1, "structure": "One Ca lies on a 4-fold site of Ga, with 4 N at 2.20 to 2.26 Å. One In lies on a 4-fold site of Ga, with 4 N at 2.07 to 2.12 Å. Those two atoms are 3.34 Å apart. Its largest moments, in μB, are 0.76 on N.", "energy_eV": {"HSE06": 151.829}, "of_which_Kumagai_Oba_correction_eV": 0, "nearest_atoms": ["Ca -0.84 0.44 -1.37", "In 0.84 -0.44 1.37", "N -0.91 0.55 0.84", "N 2.57 0.55 0.70", "N 0.84 -2.44 0.70", "N 0.85 -0.45 3.50", "N -0.75 2.57 -1.92", "N 1.06 -0.57 -1.89", "N -2.72 -0.65 -1.97"], "next_state_found": {"method": "HSE06", "higher_by_eV": {"HSE06": 0.05}, "net_spin_μB": 1, "structure": "One Ca lies on a 4-fold site of Ga, with 4 N at 2.20 to 2.27 Å. One In lies on a 4-fold site of Ga, with 4 N at 2.07 to 2.11 Å. Those two atoms are 3.29 Å apart. Its largest moments, in μB, are 0.76 on N."}}, {"method": "HSE06", "charge": -1, "stable_for_fermi_levels_eV": [0.52, 3.2], "net_spin_μB": 0, "structure": "One Ca lies on a 4-fold site of Ga, with 4 N at 2.21 to 2.23 Å. One In lies on a 4-fold site of Ga, with 4 N at 2.06 to 2.12 Å. Those two atoms are 3.28 Å apart.", "energy_eV": {"HSE06": 152.344}, "of_which_Kumagai_Oba_correction_eV": 0.076, "nearest_atoms": ["Ca -0.81 0.46 -1.35", "In 0.81 -0.46 1.35", "N -0.93 0.54 0.87", "N 2.53 0.53 0.66", "N 0.80 -2.45 0.66", "N 0.81 -0.46 3.47", "N -2.64 -0.60 -1.97", "N -0.79 2.59 -1.97", "N 1.06 -0.60 -1.94"], "next_state_found": {"method": "HSE06", "higher_by_eV": {"HSE06": 0.03}, "net_spin_μB": 0, "structure": "One In lies on a 4-fold site of Ga, with 4 N at 2.07 to 2.12 Å. One Ca lies on a 4-fold site of Ga, with 4 N at 2.20 to 2.23 Å. Those two atoms are 3.23 Å apart."}}], "search": {"charges_tried": [-3, -2, -1, 0, 1, 2, 3, 4, 5], "r2SCAN_relaxations_in_the_small_cell": 333, "r2SCAN_relaxations_in_the_main_cell": 17, "HSE06_relaxations": 14}, "host_crystal": {"lattice": "relaxed in r²SCAN", "primitive_cell_Å": ["3.1830 0.0000 0.0000", "-1.5915 2.7566 0.0000", "0.0000 0.0000 5.1833"], "atoms_Å": ["Ga 0.0000 1.8377 0.0001", "Ga 1.5915 0.9189 2.5917", "N 0.0000 1.8377 1.9530", "N 1.5915 0.9189 4.5447"], "static_permittivity_in_r2SCAN_xx_yy_zz": [9.6, 9.6, 10.6], "supercells": {"small": {"atoms": 72, "nearest_image_Å": 9.9}, "main": {"atoms": 156, "nearest_image_Å": 12.6, "matrix": [[3, -1, 1], [-2, -3, 2], [1, -2, -2]], "k_point": [0.23, 0.27, 0.25]}, "large": {"atoms": 312, "nearest_image_Å": 16.4}}}, "run_times": ["search of many r²SCAN relaxations, four at a time, in the small cell, 12 runs (72 atoms): 327 to 973 s each on 16 vCPUs (AMD EPYC).", "r²SCAN relaxation, in the main cell, 22 runs: 49 to 375 s each on 8 vCPUs (AMD EPYC).", "HSE06 band edges, in the primitive cell (4 atoms): 11 s on 32 vCPUs (AMD EPYC).", "r²SCAN band edges, in the primitive cell, 2 runs (4 atoms): 6 to 9 s each on 32 vCPUs (AMD EPYC).", "HSE06 relaxation, in the main cell, 15 runs: 6 to 21 s each on one H100.", "r²SCAN relaxation, in the large cell: 58 s on 32 vCPUs (AMD EPYC).", "r²SCAN relaxation, in the large cell, 3 runs: 7 to 12 s each on one H100."]}